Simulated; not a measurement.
{"material": "rutile TiO₂, as a (001) film strained 50% of the way to the lattice of RuO₂", "wanted": "its permittivity, soft modes and gap, as a capacitor's dielectric", "series": ["rutile TiO₂, as a (hkl) film strained 50% of the way to the lattice of RuO₂: the film's plane changes", "rutile TiO₂, as a (001) film strained towards the lattice of RuO₂: the share of the misfit changes", "rutile TiO₂, as a (001) film strained 50% of the way to the lattice of an electrode: the electrode changes"], "method": "Plane-wave PAW DFT in VASP 6.6.1 (a patched build, r10), at 0 K and without spin, in a neutral periodic cell, Ti₈O₁₆. It has a cutoff of 600 eV, mostly the GW potentials, a correction for Pulay stress, and 16 k-points, moved a quarter of a step off Γ. The learned potential PET-MAD searched for distortions from 33 shaken starts, and PBEsol relaxed its lowest minimum. Each functional relaxed the atoms and the lattice itself, and went on downhill wherever a vibration at Γ was unstable, alone or with a strain, whose stiffness was taken from the learned potential. So only distortions with this cell's period were tried. The film is a bulk cell with no surfaces, which can stretch and shear out of its plane. Its strain is counted from the stress-free cell's lattice in the same functional, made tetragonal at its own volume, and is positive in tension. The electrode gives only its lattice, which is relaxed in that functional without spin. The misfit is between the two crystals' lattices, each averaged to its ideal phase's symmetry. Force constants are by central differences: along all 69 directions in PBEsol, and along the soft and polar ones (15 in r²SCAN+rVV10 and 15 in the LDA) in the others, with PBEsol's between the rest. Optical permittivities and Born charges are by perturbation theory, which VASP doesn't have for meta-GGAs. So each permittivity that is labelled r²SCAN+rVV10 has that functional's structure and forces, but PBEsol's optical part and Born charges on that structure. For fields of 1 MV/cm, the atoms are relaxed at fixed strain under the field's forces on their zero-field Born charges, with the symmetry that the field leaves. Gaps are on a finer mesh through Γ. A hybrid's is for the r²SCAN+rVV10 structure, as PBEsol's gap there plus the hybrid's change from it on a coarse mesh. The dielectric-dependent hybrid is PBE0 with its share of exact exchange set to 1 over PBEsol's mean optical permittivity there. G₀W₀'s gap is likewise PBEsol's plus its change, from PBEsol's orbitals in the primitive cell, with full-frequency screening and the basis extrapolated from cutoffs of 250 and 400 eV.", "definitions": "Permittivities are relative and at fixed strain, for one domain with classical ions at 0 K, and have no part from moving walls, hopping defects or carriers. a, b and c are the conventional axes of the ideal rutile structure, as this cell deforms them. Where it shears them, values along a, b and c are along the three perpendicular directions that lie nearest to them. A mean is a third of the trace. A numerical range is for every force constant being 0.1 eV/Å² stiffer or softer, and a permittivity is given as over a value where a direction that carries a dipole is too flat to resolve. The permittivity between two fields is the change in electric displacement over the change in field, each applied to the relaxed cell. An axis's soft mode is the lowest transverse vibration that gives at least a tenth of the ions' permittivity along it, or else the one that gives most. Where several give about a tenth, a slight change in the forces can change which that is. Even with no strain, a film's plane can split equal vibrations, and so their share. A negative frequency is an imaginary one. A polar distortion is one that allows a polarisation which the ions on their ideal sites wouldn't, and may be only a dopant's off-centring. Shifts are from the nearest ideal sites, less the anions' mean shift. Their polarisation has no part from the electrons, and includes that of the atoms that move around a dopant or vacancy, which isn't ferroelectricity. Space groups hold within 0.012 Å, and coordinations are Hoppe's effective ones. A cell's framework is the bonds of the cations on Ti's sites, up to 1.3 times each one's mean length. The cell counts as its phase while it keeps most of the ideal framework's bonds, gains few others, and keeps roughly its shape, so it may be tilted, distorted, or rebuilt around a dopant.", "known_errors": ["Against measurements, where the first method is judged by marks that were set beforehand. In these checks alone, a cell with any polar distortion counts as having a 1/ε of 0, since none of the measured crystals is ferroelectric.", "1/ε of rutile, anatase, SnO₂ and GeO₂ at room temperature, in r²SCAN+rVV10, PBEsol and the LDA: 7 values are off by a mean 27%, 31% and 21%, or with signs −23%, −31% and −19% (mark 20%). That misses.", "1/ε of rutile, titanates and BaZrO₃ under 50 K, in r²SCAN+rVV10, PBEsol and the LDA: 6 values are off by a mean 32%, 49% and 31%, or with signs −27%, −49% and −2.7% (mark 20%). That misses.", "1/ε between undoped oxides or their axes, in r²SCAN+rVV10, PBEsol and the LDA: 20 changes are off by 23%, 24% and 26% of their mean size (mark 50%); the sign is right in 20, 20 and 20 of 20 (mark 80%). That passes. Scored again afterwards, with each polar cell's own permittivity: 20 changes are off by 24%, 26% and 26% of their mean size; the sign is right in 20, 19 and 20 of 20.", "Anatase's soft mode under strain, with no measurement on strained rutile, in r²SCAN+rVV10, PBEsol and the LDA: 3 changes are off by 113%, 121% and 62% of their mean size (mark 50%); the sign is right in 3, 3 and 3 of 3 (mark 100%). That misses.", "SrTiO₃'s permittivity between ±1 MV/cm at room temperature, from a fit that is probably extrapolated, and which of two directions in rutile a field lowers more, in r²SCAN+rVV10, PBEsol and the LDA: 1 value is off by 39%, 54% and 17%, or with signs 39%, 54% and 17% (mark 30%); the sign is right in 1, 1 and 1 of 1 (mark 100%). That misses.", "Undoped oxides' soft modes at room temperature, in r²SCAN+rVV10, PBEsol and the LDA: 11 values are off by a mean 17%, 27% and 15%, or with signs −14%, −27% and −9% (mark 15%). That misses.", "Lattice constants from rutile to RuO₂, IrO₂ and SnO₂, in r²SCAN+rVV10, PBEsol and the LDA: 6 changes are off by 10%, 17% and 16% of their mean size (mark 20%); the sign is right in 6, 6 and 6 of 6 (mark 100%). That passes.", "Undoped oxides' lattice constants at room temperature, in r²SCAN+rVV10, PBEsol and the LDA: 12 values are off by a mean 0.2%, 0.3% and 1.2%, or with signs −0.2%, −0.3% and −1.2% (mark 0.5%). That passes.", "Undoped oxides' optical permittivity, which for the first method is PBEsol's on its structure, in r²SCAN+rVV10, PBEsol and the LDA: 7 values are off by a mean 15%, 16% and 15%, or with signs 15%, 16% and 15% (mark 10%). That misses.", "Undoped oxides' gaps, mostly optical ones, in HSE06, the dielectric-dependent hybrid, r²SCAN+rVV10, PBEsol and the LDA: 18 values are off by a mean 8%, 6%, 29%, 42% and 40%, or with signs −2.6%, 3.0%, −29%, −42% and −40% (mark 10%); 11 changes are off by 38%, 20%, 38%, 48% and 43% of their mean size (mark 50%); the sign is right in 10, 11, 10, 9 and 10 of 11 (mark 80%). That passes.", "Undoped rutile TiO₂ is much too soft here. Its permittivity in r²SCAN+rVV10 is about 270 along a and 440 along c, against a measured 90 and 167 at room temperature, and 115 and 251 at 4 K (Samara and Peercy). So it probably turns polar too readily with strain or dopants. In PBEsol even the stress-free crystal distorts, by its vibration at (½, ½, ¼), which the real one doesn't.", "A ferroelectric cell's permittivity is that of one frozen domain. So a dopant or strain that makes it more polar can lower it here, and yet raise it at room temperature, by bringing the Curie point nearer. No such permittivity has a check against measurements.", "A finer k-mesh moved a soft mode's force constant by up to 0.1 eV/Å² in rutile, anatase and SrTiO₃, which is about 3% of a permittivity of 100, and 30% of one of 1,000. Equivalent axes can differ by as much. Four cases were repeated whole on finer meshes, which moved their gaps by under 1%.", "In the first 63 repeats in Quantum ESPRESSO, with other potentials, PBEsol's 1/ε differed by a median 3%. Soft crystals differed more: KTaO₃'s permittivity was about 330 here and 2,500 there, and BaO's 109 and 75.", "The learned potential slightly favours polar forms. Of the first 135 cells that were searched again from another seed, two ended lower, by 1 and 4 meV per formula unit. "], "static_permittivity_normal_to_the_film": {"r²SCAN+rVV10": 300, "PBEsol": 560, "LDA": 242}, "static_permittivity_along_a_b_c": {"r²SCAN+rVV10": [186, 186, 300], "PBEsol": [249, 249, 560], "LDA": [155, 155, 242]}, "mean_static_permittivity": {"r²SCAN+rVV10": 224, "PBEsol": 354, "LDA": 184}, "optical_permittivity_along_a_b_c": {"PBEsol on the r²SCAN+rVV10 structure": [7.54, 7.54, 8.76], "PBEsol": [7.5, 7.5, 8.76], "LDA": [7.58, 7.58, 8.78]}, "normal to the film": {"static_permittivity's_numerical_range": {"r²SCAN+rVV10": [284, 317], "PBEsol": [510, 630], "LDA": [232, 253]}, "permittivity_between_fields_of_±1_MV_per_cm": {"r²SCAN+rVV10": 251, "PBEsol": 340, "LDA": 218}, "polarisation_gained_in_each_field_uC_per_cm2": {"r²SCAN+rVV10": [22.14, 22.14], "PBEsol": [30.05, 30.05], "LDA": [19.24, 19.24]}, "energy_stored_in_each_field_J_per_cm3": {"r²SCAN+rVV10": [10.1, 10.1], "PBEsol": [11.95, 11.95], "LDA": [9.05, 9.05]}}, "soft_mode_along_a_b_c_per_cm": {"r²SCAN+rVV10": [136, 136, 129], "PBEsol": [116, 116, 93], "LDA": [147, 147, 146]}, "its_share_of_the_ions'_permittivity": {"r²SCAN+rVV10": [0.97, 0.97, 1.0], "PBEsol": [0.98, 0.98, 1.0], "LDA": [0.95, 0.95, 1.0]}, "the_cell's_lowest_and_highest_optical_vibration_per_cm": {"PBEsol": [40, 819]}, "gap_eV": {"r²SCAN+rVV10": 2.22, "PBEsol": 1.85, "LDA": 1.84, "HSE06": 3.43, "dielectric-dependent hybrid": 3.01, "G₀W₀": 3.59}, "dielectric-dependent_hybrid's_share_of_exact_exchange": 0.126, "space_group": {"r²SCAN+rVV10": "P4_2/mnm", "PBEsol": "P4_2/mnm", "LDA": "P4_2/mnm"}, "a_b_c_A": {"r²SCAN+rVV10": [4.525, 4.525, 2.977], "PBEsol": [4.53, 4.53, 2.966], "LDA": [4.491, 4.491, 2.946]}, "angles_deg": {"r²SCAN+rVV10": [90.0, 90.0, 90.0], "PBEsol": [90.0, 90.0, 90.0], "LDA": [90.0, 90.0, 90.0]}, "volume_per_formula_unit_A3": {"r²SCAN+rVV10": 30.47, "PBEsol": 30.43, "LDA": 29.71}, "mean_polar_shift_of_Ti_along_a_b_c_A": {"r²SCAN+rVV10": [0.0, 0.0, 0.0], "PBEsol": [0.0, 0.0, 0.0], "LDA": [0.0, 0.0, 0.0]}, "as_a_film": {"normal_along_a_b_c": [0.0, 0.0, 1.0], "electrode's_a_A": {"r²SCAN+rVV10": [4.466], "PBEsol": [4.466], "LDA": [4.43]}, "strain_of_a_that_sets_the_plane_percent": {"r²SCAN+rVV10": [-1.29], "PBEsol": [-1.38], "LDA": [-1.33]}, "mean_stress_in_the_plane_GPa": {"r²SCAN+rVV10": -5.3, "PBEsol": -5.2, "LDA": -5.5}, "energy_over_the_stress-free_cell_meV_per_formula_unit": {"r²SCAN+rVV10": 12.6, "PBEsol": 13.4, "LDA": 13.4}}, "what_explains_them_in_r²SCAN+rVV10": {"by_element": {"Ti": {"mean_bond_A": 1.946, "shortest_bond_A": 1.945, "coordination": 6.0, "largest_shift_A": 0.0, "mean_PBEsol_born_charge_along_a_b_c_e": [6.44, 6.44, 7.57]}, "O": {"largest_shift_A": 0.01, "mean_PBEsol_born_charge_along_a_b_c_e": [-3.22, -3.22, -3.79]}}, "framework's_bonds": {"ideal": 48, "lost": 0, "new": 0}, "valence_edge": {"over_the_mean_potential_at_the_oxygen_cores_eV": 122.83, "elements'_shares": {"O": 0.98}}, "conduction_edge": {"over_the_mean_potential_at_the_oxygen_cores_eV": 125.05, "elements'_shares": {"Ti": 0.97}}}, "changes": {"from": "rutile TiO₂, as a (001) film at 0% biaxial strain", "1000 over the static permittivity normal to the film": {"r²SCAN+rVV10": 1.0, "PBEsol": 0.7, "LDA": 1.1, "methods_agree_on_the_sign": "yes"}, "1000 over the mean static permittivity": {"r²SCAN+rVV10": 1.4, "PBEsol": 0.8, "LDA": 1.3, "methods_agree_on_the_sign": "yes"}, "the permittivity between fields of ±1 MV/cm normal to the film": {"r²SCAN+rVV10": -53.0, "PBEsol": -75.0, "LDA": -54.0, "methods_agree_on_the_sign": "yes"}, "the gap, in eV": {"r²SCAN+rVV10": 0.01, "PBEsol": -0.02, "LDA": 0.0, "HSE06": 0.03, "dielectric-dependent hybrid": 0.01, "methods_agree_on_the_sign": "too close to tell"}}, "r²SCAN+rVV10_structure": {"cell_A": [[4.525, 4.525, 0.0], [4.525, -4.525, 0.0], [-4.525, 0.0, -5.953]], "fractional_positions": {"Ti": "0.3750 0.8750 0.7500; 0.1250 0.6250 0.2500; 0.8750 0.3750 0.7500; 0.2500 0.2500 0.5000; 0.6250 0.1250 0.2500; 0.0000 0.0000 0.0000; 0.7500 0.7500 0.5000; 0.5000 0.5000 0.0000", "O": "0.3750 0.1790 0.7500; 0.3750 0.5710 0.7500; 0.0540 0.7500 0.5000; 0.4460 0.7500 0.5000; 0.1250 0.3210 0.2500; 0.1250 0.9290 0.2500; 0.1960 0.5000 0.0000; 0.8750 0.0710 0.7500; 0.8750 0.6790 0.7500; 0.5540 0.2500 0.5000; 0.9460 0.2500 0.5000; 0.6250 0.4290 0.2500; 0.3040 0.0000 0.0000; 0.6960 0.0000 0.0000; 0.6250 0.8210 0.2500; 0.8040 0.5000 0.0000"}}, "notes_on_the_results": {"doubts": ["The functionals differ more than twofold on the static permittivity normal to the film."]}, "run_times": ["a search with the learned potential PET-MAD, 3 runs (12 to 24 atoms): 31 to 69 s each on 16 vCPUs (AMD EPYC).", "PBEsol relaxation in VASP, 7 runs (12 to 24 atoms): 212 to 577 s each on 16 vCPUs (AMD EPYC, Intel Xeon).", "PBEsol forces on displaced atoms in VASP, 9 runs (24 atoms): 512 to 931 s each on 16 vCPUs (AMD EPYC, Intel Xeon).", "r²SCAN+rVV10 relaxation in VASP, 3 runs (12 to 24 atoms): 675 to 1,492 s each on 16 vCPUs (AMD EPYC, Intel Xeon).", "PBEsol permittivity and Born charges by perturbation theory in VASP, 3 runs (24 atoms): 726 to 1,226 s each on 16 vCPUs (AMD EPYC, Intel Xeon).", "r²SCAN+rVV10 forces on displaced atoms in VASP, 4 runs (24 atoms): 730 to 773 s each on 16 vCPUs (AMD EPYC, Intel Xeon).", "r²SCAN+rVV10 relaxation under constant forces in VASP (24 atoms): 1,735 s on 16 vCPUs (AMD EPYC).", "r²SCAN+rVV10 levels on a fine mesh in VASP (24 atoms): 485 s on 16 vCPUs (AMD EPYC).", "PBEsol relaxation under constant forces in VASP (24 atoms): 515 s on 16 vCPUs (AMD EPYC).", "PBEsol levels on a fine mesh in VASP, 3 runs (24 atoms): 215 to 295 s each on 16 vCPUs (AMD EPYC).", "LDA relaxation in VASP, 3 runs (12 to 24 atoms): 357 to 877 s each on 16 vCPUs (AMD EPYC).", "LDA forces on displaced atoms in VASP, 2 runs (24 atoms): 286 to 412 s each on 16 vCPUs (AMD EPYC, Intel Xeon).", "LDA permittivity and Born charges by perturbation theory in VASP (24 atoms): 903 s on 16 vCPUs (AMD EPYC).", "LDA relaxation under constant forces in VASP (24 atoms): 156 s on 16 vCPUs (Intel Xeon).", "LDA levels on a fine mesh in VASP (24 atoms): 221 s on 16 vCPUs (AMD EPYC).", "HSE06 single point in VASP, 2 runs (24 atoms): 490 to 667 s each on 32 vCPUs (AMD EPYC).", "dielectric-dependent hybrid single point in VASP (24 atoms): 590 s on 32 vCPUs (AMD EPYC).", "PBEsol levels corrected by G₀W₀ in VASP (6 atoms): 1,170 s on 32 vCPUs (Intel Xeon)."]}